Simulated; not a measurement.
{"conductor": "Cu (fcc)", "grain_boundary": "asymmetric 35.4° boundary (1 -4 1)/(-11 -4 5) (Σ27)", "guest": "C", "series": ["One C atom in each repeat of the asymmetric 35.4° boundary (1 -4 1)/(-11 -4 5) (Σ27) of Cu (fcc)"], "method_of_the_energies": "Plane-wave PAW DFT in our DFT code, at 0 K, without vibrations or spin–orbit coupling. The periodic cell has 230 atoms, and two boundaries about 16 Å apart, which an inversion makes alike. r²SCAN relaxed its atoms (to 0.015 eV/Å, on a coarser mesh, and without the program's test for saddles) and its third vector. The energies are single points on a mesh of 24 k-points in the whole zone, in a single layer along the normal, with a Gaussian smearing of 0.15 eV extrapolated to none, and with the search for lower electronic states on. Those in PBEsol and RPBE are on r²SCAN's structures, scaled evenly to each method's own bulk volume. The plane waves fade out smoothly around 540 eV in r²SCAN, 510 eV in PBEsol and 510 eV in RPBE. The segregation energy is the cost of moving the guest to the boundary from the perfect crystal, so a negative one favours the boundary. In the perfect crystal the guest has the lowest of 2 forms that r²SCAN relaxed, in holes that a learned potential proposed or in an atom's place. That cell is fixed, and has 144 sites and 78 k-points. Any of the host's atoms that are gained or lost count at the bulk's energy. The clean boundary has the same cutoffs and k-points.", "method_of_the_resistance": "Landauer transmission at zero bias between two semi-infinite perfect crystals, from plane-wave PAW DFT in our DFT code, in r²SCAN, PBEsol and LAK (the meta-GGA of Lebeda, Aschebrock and Kümmel), all on one structure. The junction's potential comes from a slab of 332 atoms, with about 15 Å or more of each crystal, k-points that span 38 Å or more, a Gaussian smearing of 0.1 eV and no search for lower electronic states. Each crystal's potential comes from a bulk run of its own. The plane waves fade out smoothly around 540 eV in r²SCAN, 510 eV in PBEsol and 570 eV in LAK. The conductance per area, G, is averaged over the electrons' energies at 300 K, with the atoms at rest, and is summed over 72 inequivalent k-points in r²SCAN, on a fixed mesh of 14×10. With G₁ and G₂ the perfect crystals' ballistic conductances, the specific resistance is 1/G − (1/G₁ + 1/G₂)/2, a formula that takes the arriving electrons' directions to be randomised. 1 fΩ m² is 10⁻¹⁵ Ω m². The junction is one boundary of the periodic cell, cut midway to the next on each side, and not relaxed again. The program's second, refined self-consistent run was left out.", "structure_found_by": "The clean boundary is the lowest that r²SCAN relaxed after a search on learned potentials. The learned potential PET-MAD relaxed one C atom in each of 158 of the boundary's holes, which gave 65 unlike sites that lie within 4 Å of its plane and beside a disturbed atom. This series takes that potential's three lowest, and others spread evenly over its ranks. This one was number 22 from the lowest, and r²SCAN relaxed it, with no annealing. The guests repeat with the cell.", "tests": "For three lone O and C atoms at such boundaries in Ru and Cu, finer meshes at the boundary changed the segregation energy by at most 0.025 eV (2.5%). A finer sum over k-points, with 15 Å of each crystal in place of 11, changed the added resistance by at most 3% of itself. Thicker grains weren't tested with a guest. Without one, grains about 1.7 times as thick changed the resistance by 7% in MoSi2, by 4% in Cu and by under 2% in seven other conductors. On 15 ordered grain boundaries in 11 conductors, 25 Å of each crystal in the slab changed the resistance by at most 0.5%. As a second code, SIESTA with TBtrans repeated 21 of our smaller general boundaries and faults in PBEsol, on the same structures and by the same formula. Of those, 9 had guests, and all were drawn at random. Our DFT code's whole resistance differed from SIESTA's by a median 0.9%, and by at most 19%.", "lab_check": "We found no usable measurement of what a known amount of an impurity adds to a boundary's resistance. On elemental metals' clean boundaries this method missed its lab check, as in earlier studies, since real polycrystals resisted up to several times as much. These energies haven't been compared with measurements.", "geometry": {"chosen": "At random, from the boundaries with unlike planes on the two sides that fit a small periodic cell, are turned by over 15° and lie over 10° from a symmetric one, leaving out those near Σ3 to Σ11. It stands for a general boundary, but isn't a draw from a real film's.", "lower grain": {"plane": "(1 -4 1)", "along_x": "[1 0 -1]"}, "upper grain": {"plane": "(-11 -4 5)", "along_x": "[1 -4 -1]"}, "disorientation_deg": 35.4, "that_smallest_equivalent_rotation's_axis_from_the_boundary's_normal_deg": 18, "sigma": 27, "largest_strain_of_either_grain_in_the_plane_percent": 0.0, "r²SCAN_lattice_constants_A": [3.576, 3.576, 3.576]}, "guests_per_nm2": 1.23, "segregation_energy_eV": {"r²SCAN": -0.68, "PBEsol": -0.67, "RPBE": -0.47}, "second_code": {"about": "The segregation energy in eV, from r²SCAN single points without spin in both programs, on the same structures and the same coarser k-points. VASP's cutoff is 600 eV.", "our DFT code": -0.698, "VASP": -0.686, "difference_percent": -1.7}, "resistance": {"r²SCAN": {"specific_resistance_fOhm_m2": 0.283, "conductance_per_fOhm_m2": 0.8568, "perfect_crystal's_ballistic_conductance_per_fOhm_m2": 1.13, "percent_of_channels_reflected": 24.2, "percent_that_must_reflect_for_want_of_a_channel_at_the_same_wavevector_of_this_cell": 3.0, "change_in_the_resistance_on_every_other_k_point_percent": 0.1}, "PBEsol": {"specific_resistance_fOhm_m2": 0.279, "conductance_per_fOhm_m2": 0.8613, "perfect_crystal's_ballistic_conductance_per_fOhm_m2": 1.13, "percent_of_channels_reflected": 24.0, "percent_that_must_reflect_for_want_of_a_channel_at_the_same_wavevector_of_this_cell": 3.0, "change_in_the_resistance_on_every_other_k_point_percent": 0.0}, "LAK": {"specific_resistance_fOhm_m2": 0.292, "conductance_per_fOhm_m2": 0.8488, "perfect_crystal's_ballistic_conductance_per_fOhm_m2": 1.13, "percent_of_channels_reflected": 24.8, "percent_that_must_reflect_for_want_of_a_channel_at_the_same_wavevector_of_this_cell": 3.0, "change_in_the_resistance_on_every_other_k_point_percent": 0.1}}, "its_range_across_methods_as_percent_of_their_mean": 4.7, "resistivity_that_one_such_boundary_across_a_line_every_10_nm_would_add_uOhm_cm": {"r²SCAN": 2.83, "PBEsol": 2.79, "LAK": 2.92}, "the_clean_boundary": {"r²SCAN_energy_J_m2": 1.03, "specific_resistance_fOhm_m2": {"r²SCAN": 0.167, "PBEsol": 0.168, "LAK": 0.171}}, "added_resistance": {"fOhm_m2": {"r²SCAN": 0.116, "PBEsol": 0.111, "LAK": 0.121}, "as_percent_of_the_clean": {"r²SCAN": 69.3, "PBEsol": 66.2, "LAK": 70.6}, "agreement": "Every method has the resistance rise.", "fOhm_m2_on_every_other_k_point": {"r²SCAN": 0.117, "PBEsol": 0.112, "LAK": 0.122}}, "the_boundary": {"about": "In r²SCAN, against the perfect crystal with as many atoms. An atom is disturbed if its dozen or so nearest neighbours lie, as a root mean square, over 0.25 Å from their places on either side. Those counts, the distances and the holes are of the host's atoms alone. A guest's neighbours reach to 1.25 times its shortest bond to another element, allowing for the atoms' sizes.", "guests": [{"height_over_the_boundary's_plane_A": 1.4, "neighbours_A": [["Cu", 1.91], ["Cu", 1.94], ["Cu", 1.96], ["Cu", 2.0], ["Cu", 2.04], ["Cu", 2.18]], "Voronoi_volume_A3": 7.8, "Bader_charge_e": -1.01}], "the_guest_in_the_bulk": {"sort": "an added atom", "neighbours_A": [["Cu", 1.9], ["Cu", 1.91], ["Cu", 1.91], ["Cu", 1.91], ["Cu", 1.91], ["Cu", 1.91]], "Voronoi_volume_A3": 6.9, "Bader_charge_e": -1.01}, "farthest_that_a_host_atom_moved_A": 0.54, "with_the_guests": {"repeat's_area_A2": 81.4, "excess_volume_A3_per_A2": 0.39, "disturbed_atoms_per_nm2": 50.4, "thickness_of_their_layer_A": 7.1, "change_in_pairs_within_3.05_A_per_nm2": {"Cu–Cu": -13.5}, "shortest_distances_A": {"Cu–Cu": {"here": 2.29, "in_the_bulk": 2.53}}, "roomiest_hole's_distance_to_its_atoms_A": {"here": 2.01, "in_the_bulk": 1.79}}, "clean": {"repeat's_area_A2": 81.4, "excess_volume_A3_per_A2": 0.3, "disturbed_atoms_per_nm2": 46.7, "thickness_of_their_layer_A": 6.3, "change_in_pairs_within_3.05_A_per_nm2": {"Cu–Cu": -11.1}, "shortest_distances_A": {"Cu–Cu": {"here": 2.29, "in_the_bulk": 2.53}}, "roomiest_hole's_distance_to_its_atoms_A": {"here": 1.98, "in_the_bulk": 1.79}}}, "structure": {"repeat_in_the_plane_A": [[7.5851, 0.0, 0.0], [2.5284, 10.727, 0.0]], "lower_crystal": {"fills_the_heights_below_A": -0.211, "vectors_A": [[-2.5284, 0.0, 0.0], [0.0, -10.727, 0.0], [1.2642, -4.1716, 0.4214]], "atoms_A": [["Cu", 3.793, 10.727, 0.0]]}, "atoms_between_A": [["Cu", 1.273, 0.0, -0.002], ["Cu", 3.793, 0.0, 0.0], ["Cu", 6.312, 0.0, 0.002], ["Cu", 7.576, 6.556, 0.427], ["Cu", 2.517, 6.562, 0.432], ["Cu", 5.046, 6.563, 0.44], ["Cu", 3.805, 2.371, 0.822], ["Cu", 6.338, 2.373, 0.828], ["Cu", 1.295, 2.378, 0.831], ["Cu", 2.503, 8.937, 1.287], ["Cu", 7.565, 8.941, 1.29], ["Cu", 5.029, 8.945, 1.31], ["Cu", 6.34, 4.755, 1.664], ["Cu", 3.8, 4.752, 1.664], ["Cu", 1.277, 4.759, 1.67], ["Cu", 7.615, 0.579, 2.073], ["Cu", 5.051, 0.58, 2.088], ["Cu", 2.534, 0.584, 2.138], ["Cu", 8.818, 7.147, 2.532], ["Cu", 6.32, 7.152, 2.534], ["Cu", 3.76, 7.138, 2.549], ["Cu", 7.632, 2.98, 2.925], ["Cu", 5.059, 2.964, 2.928], ["Cu", 2.567, 2.954, 2.98], ["Cu", 6.303, 9.535, 3.417], ["Cu", 8.81, 9.525, 3.437], ["Cu", 3.703, 9.534, 3.441], ["Cu", 5.095, 5.338, 3.728], ["Cu", 2.524, 5.294, 3.762], ["Cu", 7.612, 5.363, 3.797], ["Cu", 6.396, 1.152, 4.08], ["Cu", 3.865, 1.187, 4.239], ["Cu", 1.279, 1.199, 4.243], ["Cu", 5.029, 7.755, 4.594], ["Cu", 2.396, 7.7, 4.63], ["Cu", 7.546, 7.724, 4.718], ["Cu", 6.318, 3.594, 4.948], ["Cu", 1.281, 3.509, 5.098], ["Cu", 3.838, 3.494, 5.217], ["Cu", 4.961, 10.179, 5.455], ["Cu", 7.546, 10.106, 5.577], ["Cu", 3.862, 5.944, 5.667], ["Cu", 9.996, 10.353, 5.844], ["Cu", 8.895, 5.761, 5.94], ["Cu", 6.409, 5.931, 5.985], ["Cu", 5.814, 1.631, 6.259], ["Cu", 3.53, 8.34, 6.584], ["Cu", 3.454, 1.39, 6.645], ["Cu", 6.102, 8.394, 6.687], ["Cu", 1.092, 1.69, 6.703], ["Cu", 8.571, 7.927, 7.08], ["Cu", 7.226, 3.637, 7.138], ["Cu", 4.895, 4.612, 7.378], ["Cu", 2.508, 3.72, 7.434], ["Cu", 2.913, 6.242, 7.735], ["Cu", 4.408, 10.346, 7.836], ["Cu", 7.27, 10.439, 8.104], ["Cu", 6.996, 0.916, 8.188], ["Cu", 5.014, 2.394, 8.322], ["Cu", 8.359, 5.384, 8.373], ["Cu", 6.308, 6.655, 8.45], ["C", 6.1, 8.824, 8.543], ["Cu", 2.205, 9.349, 8.676], ["Cu", 4.289, 8.02, 8.826], ["Cu", 2.877, 1.577, 9.039], ["Cu", 0.813, 2.877, 9.158], ["Cu", 6.333, 4.289, 9.397], ["Cu", 4.27, 5.644, 9.602], ["Cu", 7.633, 8.45, 9.709], ["Cu", 2.094, 7.112, 9.747], ["Cu", 5.52, 9.916, 10.039], ["Cu", 0.871, 0.498, 10.082], ["Cu", 6.345, 1.932, 10.301], ["Cu", 4.193, 3.318, 10.385], ["Cu", 2.106, 4.674, 10.387], ["Cu", 7.586, 6.085, 10.643], ["Cu", 5.527, 7.461, 10.863], ["Cu", 8.834, 10.262, 10.93], ["Cu", 3.367, 8.889, 10.959], ["Cu", 4.228, 0.957, 11.161], ["Cu", 2.103, 2.313, 11.316], ["Cu", 7.627, 3.705, 11.484], ["Cu", 5.511, 5.079, 11.664], ["Cu", 3.384, 6.481, 11.774], ["Cu", 8.834, 7.902, 11.912], ["Cu", 6.778, 9.283, 12.071], ["Cu", 4.658, 10.672, 12.214], ["Cu", 7.598, 1.303, 12.329], ["Cu", 5.49, 2.721, 12.485], ["Cu", 3.358, 4.109, 12.591], ["Cu", 8.863, 5.496, 12.728], ["Cu", 6.765, 6.883, 12.922], ["Cu", 4.645, 8.284, 13.046], ["Cu", 2.52, 9.674, 13.16], ["Cu", 5.488, 0.336, 13.276], ["Cu", 3.382, 1.728, 13.444], ["Cu", 1.275, 3.102, 13.589], ["Cu", 6.768, 4.497, 13.745], ["Cu", 4.645, 5.894, 13.877], ["Cu", 2.53, 7.287, 14.006], ["Cu", 8.015, 8.679, 14.168], ["Cu", 5.913, 10.068, 14.308], ["Cu", 1.273, 0.727, 14.441], ["Cu", 6.753, 2.116, 14.577], ["Cu", 4.641, 3.517, 14.71], ["Cu", 2.531, 4.903, 14.848], ["Cu", 8.018, 6.289, 15.005], ["Cu", 5.904, 7.683, 15.149], ["Cu", 3.796, 9.074, 15.278], ["Cu", 9.274, 10.465, 15.411], ["Cu", 4.644, 1.129, 15.548], ["Cu", 2.536, 2.518, 15.695], ["Cu", 8.019, 3.906, 15.846], ["Cu", 5.907, 5.298, 15.984], ["Cu", 3.795, 6.69, 16.117], ["Cu", 9.275, 8.079, 16.261], ["Cu", 7.169, 9.471, 16.402]], "upper_crystal": {"fills_the_heights_above_A": 16.472, "vectors_A": [[7.5851, 0.0, 0.0], [2.5284, 10.727, 0.0], [-2.107, 1.3905, 0.1405]], "atoms_A": [["Cu", 4.641, -1.256, 16.402]]}}, "run_times": ["relaxations of the guest in the boundary's holes, on the learned potential PET-MAD (230 atoms): 795 s on 32 vCPUs (Intel Xeon).", "r²SCAN relaxation of the boundary with its guest, in our DFT code (230 atoms): 17 s on one H200.", "r²SCAN single points of the grains' perfect crystals, in our DFT code, 2 runs (1 atoms): 10 to 14 s each on one H200.", "r²SCAN relaxation of the clean boundary, in our DFT code (228 atoms): 11 s on one H200.", "relaxations of the guest in the perfect crystal's holes, on the learned potential PET-MAD (145 atoms): 98 s on 32 vCPUs (AMD EPYC).", "r²SCAN relaxation of the guest in the perfect crystal, in our DFT code, 2 runs (144 to 145 atoms): 13 to 19 s each on one H200.", "r²SCAN single point of the perfect supercell, in our DFT code (144 atoms): 45 s on 16 vCPUs (AMD EPYC).", "r²SCAN single point of the guest in the perfect crystal, in our DFT code (145 atoms): 86 s on one H200.", "r²SCAN single point of the perfect supercell, in our DFT code (144 atoms): 127 s on one H200.", "PBEsol relaxation of the bulk, in our DFT code (1 atoms): 6 s on 16 vCPUs (AMD EPYC).", "PBEsol single point of the guest in the perfect crystal, in our DFT code (145 atoms): 51 s on one H200.", "PBEsol single point of the perfect supercell, in our DFT code (144 atoms): 35 s on one H200.", "RPBE relaxation of the bulk, in our DFT code (1 atoms): 6 s on 16 vCPUs (AMD EPYC).", "RPBE single point of the guest in the perfect crystal, in our DFT code (145 atoms): 93 s on one H200.", "RPBE single point of the perfect supercell, in our DFT code (144 atoms): 41 s on one H200.", "r²SCAN single point of the bicrystal with its guests, in our DFT code (230 atoms): 81 s on one H200.", "PBEsol single point of the bicrystal with its guests, in our DFT code (230 atoms): 53 s on one H200.", "PBEsol single points of the grains' perfect crystals, in our DFT code (1 atoms): 10 s on one H200.", "RPBE single point of the bicrystal with its guests, in our DFT code (230 atoms): 46 s on one H200.", "RPBE single points of the grains' perfect crystals, in our DFT code (1 atoms): 10 s on one H200.", "r²SCAN single point of the bicrystal, in our DFT code (228 atoms): 74 s on one H200.", "PBEsol single point of the bicrystal, in our DFT code (228 atoms): 44 s on one H200.", "RPBE single point of the bicrystal, in our DFT code (228 atoms): 41 s on one H200.", "r²SCAN transmission in our DFT code, 2 runs (331 to 332 atoms): 204 to 209 s each on one H200.", "PBEsol transmission in our DFT code, 2 runs (331 to 332 atoms): 165 to 188 s each on one H200.", "LAK transmission in our DFT code (332 atoms): 265 s on one H100.", "LAK transmission in our DFT code (331 atoms): 230 s on one H200.", "r²SCAN relaxation of the boundary with its guests taken out again, in our DFT code (228 atoms): 23 s on one H200."]}